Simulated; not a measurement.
{"material": "amorphous Al₀.₆Sr₀.₄O₁.₃ on GaN", "family": "amorphous insulators on GaN and silicon carbide", "design": {"channel": "GaN", "host": "Al", "guest": "Sr", "share": 0.4, "nitrogen": 0}, "what": "one cell of amorphous Al₀.₆Sr₀.₄O₁.₃", "formula": "Al30Sr20O65", "method": "Quenched from the melt with the learned potential PET-MAD, which also gave the vibrations, and relaxed with its cell in r²SCAN (our DFT code). The gap with vibrations is from one snapshot, so its difference from the gap at rest is noisy. A gap is at Γ. It passes over one filled level for every 20 anions, and up to as many empty ones that are spread over fewer than ten atoms. Our DFT code is version 0.2.0, and VASP is version 6.6.1, in our patched build r10. PET-MAD gives forces in two ways, as the gradient of its energy and by a quicker direct prediction, which needn't agree with it. This cell was quenched with the gradient, and the glasses in the method's own check against measurements with the direct forces. The optical permittivity is from r²SCAN in VASP.", "check_against_measurements": {"summary": "Barriers for holes were compared with 18 photoemission values from three groups, mostly of simple oxides on GaN. A change of insulator within one group's values was 0.63 eV off, against 1.03 eV for predicting no change, but among the metal oxides alone it was hardly better than predicting no change. Barriers for electrons failed the same check (1.6 eV off, no better than no change), and oxynitrides, the interface's own dipole and the other properties are unchecked.", "properties": {"barrier for holes": {"bar": "missed, with an error in a change of 0.63 eV, where 0.5 was allowed and predicting no change gives 1.03", "least_change_taken_as_resolved": "0.65 eV"}}, "failed": {"barrier for electrons": "an error in a change of 1.63 eV, against a bar of 0.50 and 1.60 for predicting no change"}}, "known_limit": "Against 12 measured cases on GaN and SiC, ten of this method's conduction edges were within about 0.8 eV, as often high as low. MgO's was about 3 eV too low, and that of an oxide of Al and Ti 1.5 eV too high. So a change in the barrier for electrons between insulators was no better than predicting none.", "caveats": ["By our own rule, a cell is partly crystallised if its cations' strongest Bragg peak is over half a perfect crystal's. Glassy ones have 0.15 to 0.4 of it, and some lie between.", "The hybrid's gaps of these glasses can miss those of real films by about 2 eV either way. Silica's is 9.9 eV against a measured 8.9 (Afanas'ev and Stesmans, 2000), and MgO's barriers on GaN are 2.3 eV for holes and 0.1 for electrons, against a measured 1.2 and 2.8 (Supardan and colleagues, 2019)."], "quench_ps": 13.8, "partly_crystallised": false, "density_g_cm3": 3.438, "optical_permittivity_zz": 2.729, "gap_ev": {"r2scan": 3.911, "hse06": 4.932, "dielectric_dependent_pbe0": 6.762, "dielectric_dependent_pbe0_with_vibrations": 6.619}, "cations": {"Al": {"anions_around": 4.033, "median_bond_angstrom": 1.764}, "Sr": {"anions_around": 6.3, "median_bond_angstrom": 2.582}}, "largest_force_left_ev_angstrom": 0.05, "structure_from_learned_potential": {"lattice_angstrom": [[12.025, 0.0, 0.0], [0.0, 12.025, 0.0], [0.0, 0.0, 12.025]], "sites_fractional": [["O", 0.8027, 0.3557, 0.7429], ["Sr", 0.2146, 0.7547, 0.0103], ["Sr", 0.7848, 0.9751, 0.7908], ["O", 0.2986, 0.9407, 0.3987], ["Sr", 0.439, 0.514, 0.593], ["O", 0.0297, 0.7085, 0.9412], ["Sr", 0.4627, 0.0714, 0.5965], ["Al", 0.158, 0.4079, 0.0877], ["O", 0.323, 0.2432, 0.3893], ["O", 0.2642, 0.1684, 0.92], ["O", 0.5905, 0.2529, 0.6246], ["O", 0.5553, 0.1027, 0.3805], ["O", 0.5167, 0.511, 0.2059], ["O", 0.4055, 0.399, 0.7991], ["O", 0.4769, 0.1057, 0.9874], ["Sr", 0.0556, 0.2264, 0.2714], ["Sr", 0.5352, 0.815, 0.8659], ["O", 0.2925, 0.3365, 0.0825], ["O", 0.561, 0.5624, 0.7646], ["Sr", 0.3813, 0.0633, 0.2704], ["Al", 0.0509, 0.0028, 0.878], ["Al", 0.2303, 0.6026, 0.481], ["Al", 0.2241, 0.2085, 0.0485], ["Sr", 0.3366, 0.4066, 0.276], ["Al", 0.8542, 0.4096, 0.1125], ["O", 0.9517, 0.477, 0.6388], ["Al", 0.4958, 0.5963, 0.0921], ["Al", 0.2708, 0.3128, 0.5082], ["Al", 0.2058, 0.8475, 0.337], ["Sr", 0.9575, 0.2338, 0.6086], ["O", 0.3805, 0.6772, 0.1555], ["O", 0.1409, 0.0223, 0.7626], ["O", 0.1825, 0.7867, 0.7854], ["O", 0.7786, 0.8853, 0.5756], ["O", 0.3567, 0.6446, 0.8359], ["Al", 0.9796, 0.2488, 0.9411], ["O", 0.6642, 0.9473, 0.9585], ["O", 0.5461, 0.2773, 0.2193], ["O", 0.9617, 0.8981, 0.8264], ["Sr", 0.7634, 0.0517, 0.4705], ["O", 0.5902, 0.7086, 0.5651], ["Al", 0.2492, 0.6597, 0.7385], ["O", 0.4756, 0.9302, 0.1262], ["O", 0.3089, 0.9382, 0.6321], ["Al", 0.6286, 0.1574, 0.2631], ["O", 0.784, 0.1371, 0.6746], ["O", 0.871, 0.3206, 0.0006], ["O", 0.1621, 0.2449, 0.5754], ["Sr", 0.5339, 0.2942, 0.4441], ["Al", 0.3958, 0.6656, 0.3063], ["Al", 0.3778, 0.0839, 0.8828], ["Al", 0.9789, 0.979, 0.3407], ["O", 0.1219, 0.9491, 0.9948], ["O", 0.0868, 0.6155, 0.4962], ["O", 0.4956, 0.5093, 0.9798], ["Al", 0.6166, 0.4074, 0.2135], ["O", 0.6982, 0.7466, 0.7472], ["Al", 0.1382, 0.9869, 0.1325], ["Al", 0.7044, 0.2515, 0.7197], ["O", 0.9855, 0.0941, 0.4342], ["O", 0.8581, 0.3544, 0.4799], ["Sr", 0.4847, 0.301, 0.0006], ["Sr", 0.9245, 0.7737, 0.5006], ["O", 0.2555, 0.4575, 0.4726], ["O", 0.2173, 0.1114, 0.155], ["Al", 0.2494, 0.9228, 0.7619], ["Al", 0.9972, 0.5722, 0.9795], ["O", 0.8466, 0.9253, 0.3245], ["O", 0.7075, 0.4238, 0.1048], ["O", 0.2012, 0.8687, 0.193], ["O", 0.6785, 0.4206, 0.3449], ["O", 0.8966, 0.3637, 0.2471], ["Sr", 0.7104, 0.4558, 0.9], ["O", 0.4145, 0.1615, 0.7634], ["Al", 0.0256, 0.7701, 0.8094], ["O", 0.6047, 0.289, 0.8286], ["Sr", 0.83, 0.9799, 0.1162], ["O", 0.091, 0.2774, 0.0415], ["O", 0.6559, 0.0747, 0.1501], ["Sr", 0.6509, 0.622, 0.3896], ["O", 0.9254, 0.5383, 0.1051], ["O", 0.9096, 0.5217, 0.8737], ["O", 0.5017, 0.7682, 0.309], ["Sr", 0.2212, 0.3054, 0.7683], ["O", 0.0162, 0.027, 0.2054], ["Al", 0.9276, 0.4203, 0.7758], ["O", 0.4362, 0.5673, 0.4033], ["O", 0.5705, 0.7185, 0.0683], ["Al", 0.8377, 0.4875, 0.5389], ["O", 0.1411, 0.416, 0.2316], ["Al", 0.4835, 0.2871, 0.7296], ["O", 0.1342, 0.5216, 0.0063], ["O", 0.3896, 0.3174, 0.5982], ["O", 0.262, 0.7048, 0.3668], ["O", 0.3025, 0.6635, 0.598], ["O", 0.5578, 0.9181, 0.6642], ["Al", 0.6542, 0.6262, 0.6758], ["Al", 0.4456, 0.53, 0.8473], ["Al", 0.6606, 0.8265, 0.627], ["Al", 0.4941, 0.7966, 0.1651], ["O", 0.7072, 0.5217, 0.5925], ["Al", 0.5707, 0.0137, 0.0481], ["O", 0.16, 0.5462, 0.7236], ["O", 0.8538, 0.5928, 0.4367], ["Sr", 0.4136, 0.8161, 0.5195], ["O", 0.7503, 0.2016, 0.3279], ["O", 0.3543, 0.9401, 0.8634], ["Sr", 0.1635, 0.037, 0.5383], ["Sr", 0.9998, 0.5402, 0.3021], ["Al", 0.0506, 0.5849, 0.6366], ["O", 0.0192, 0.3104, 0.8103], ["O", 0.0743, 0.8778, 0.3962], ["Al", 0.7987, 0.3345, 0.3508], ["O", 0.9585, 0.1063, 0.9246], ["O", 0.9887, 0.7071, 0.6842]]}, "structure_after_r2scan": {"lattice_angstrom": [[12.173, 0.193, -0.019], [0.193, 12.003, 0.017], [-0.019, 0.017, 11.908]], "sites_fractional": [["O", 0.8059, 0.355, 0.7434], ["Sr", 0.21, 0.7468, 0.0115], ["Sr", 0.7775, 0.9697, 0.7855], ["O", 0.2989, 0.9407, 0.397], ["Sr", 0.4373, 0.5077, 0.5937], ["O", 0.0249, 0.7105, 0.9402], ["Sr", 0.4516, 0.0733, 0.5928], ["Al", 0.1566, 0.4081, 0.0886], ["O", 0.3291, 0.2429, 0.3866], ["O", 0.2641, 0.1706, 0.9151], ["O", 0.594, 0.2567, 0.6231], ["O", 0.5609, 0.103, 0.376], ["O", 0.5131, 0.5082, 0.206], ["O", 0.4079, 0.3992, 0.7971], ["O", 0.4716, 0.1045, 0.9961], ["Sr", 0.0588, 0.2275, 0.2736], ["Sr", 0.5333, 0.8147, 0.8657], ["O", 0.2907, 0.3345, 0.0816], ["O", 0.5556, 0.5653, 0.7622], ["Sr", 0.3847, 0.064, 0.2699], ["Al", 0.0468, 0.0048, 0.8784], ["Al", 0.2292, 0.602, 0.4817], ["Al", 0.2247, 0.2078, 0.0464], ["Sr", 0.3356, 0.4079, 0.2741], ["Al", 0.8554, 0.4148, 0.115], ["O", 0.9518, 0.48, 0.6389], ["Al", 0.4951, 0.5949, 0.0913], ["Al", 0.2736, 0.3098, 0.5071], ["Al", 0.2076, 0.8475, 0.3375], ["Sr", 0.9597, 0.2289, 0.6115], ["O", 0.3808, 0.6782, 0.1554], ["O", 0.1352, 0.0227, 0.7619], ["O", 0.1794, 0.7883, 0.7873], ["O", 0.7739, 0.8832, 0.5743], ["O", 0.3504, 0.6421, 0.8404], ["Al", 0.9809, 0.2524, 0.9431], ["O", 0.6572, 0.9446, 0.9515], ["O", 0.5518, 0.2778, 0.2127], ["O", 0.9582, 0.9034, 0.8266], ["Sr", 0.761, 0.0531, 0.4719], ["O", 0.5891, 0.7096, 0.5617], ["Al", 0.2456, 0.6593, 0.7398], ["O", 0.4842, 0.9312, 0.1339], ["O", 0.3075, 0.9369, 0.6364], ["Al", 0.6333, 0.1567, 0.2587], ["O", 0.7867, 0.1368, 0.6734], ["O", 0.8723, 0.3266, 0.0014], ["O", 0.1664, 0.2425, 0.5729], ["Sr", 0.5347, 0.2934, 0.4406], ["Al", 0.3968, 0.663, 0.3076], ["Al", 0.3791, 0.0834, 0.8854], ["Al", 0.9825, 0.9822, 0.3421], ["O", 0.1208, 0.9463, 0.993], ["O", 0.0868, 0.6148, 0.4946], ["O", 0.4988, 0.5065, 0.9789], ["Al", 0.6178, 0.4076, 0.2123], ["O", 0.6933, 0.7454, 0.7459], ["Al", 0.1397, 0.9864, 0.1309], ["Al", 0.7078, 0.254, 0.7184], ["O", 0.987, 0.097, 0.4357], ["O", 0.8586, 0.3525, 0.4822], ["Sr", 0.4836, 0.2995, 0.9992], ["Sr", 0.9218, 0.7761, 0.4936], ["O", 0.2579, 0.456, 0.474], ["O", 0.2182, 0.1083, 0.1524], ["Al", 0.2461, 0.9239, 0.7664], ["Al", 0.9938, 0.5749, 0.9791], ["O", 0.8544, 0.9267, 0.3258], ["O", 0.7109, 0.4332, 0.1084], ["O", 0.1995, 0.8648, 0.1922], ["O", 0.6778, 0.4174, 0.346], ["O", 0.8979, 0.3646, 0.2497], ["Sr", 0.7103, 0.4558, 0.9017], ["O", 0.4258, 0.1584, 0.7684], ["Al", 0.0238, 0.7743, 0.8084], ["O", 0.6088, 0.2893, 0.8293], ["Sr", 0.8391, 0.9848, 0.1155], ["O", 0.092, 0.2795, 0.0426], ["O", 0.6627, 0.0735, 0.1449], ["Sr", 0.6495, 0.6181, 0.3897], ["O", 0.9251, 0.5415, 0.1066], ["O", 0.9073, 0.5246, 0.8735], ["O", 0.5002, 0.7633, 0.3114], ["Sr", 0.2209, 0.3138, 0.7661], ["O", 0.0197, 0.0298, 0.2059], ["Al", 0.9266, 0.4221, 0.7757], ["O", 0.4367, 0.5622, 0.4045], ["O", 0.5677, 0.7155, 0.0674], ["Al", 0.8377, 0.4873, 0.5397], ["O", 0.1406, 0.4155, 0.2338], ["Al", 0.4878, 0.2842, 0.73], ["O", 0.1312, 0.5244, 0.0087], ["O", 0.3902, 0.3094, 0.5992], ["O", 0.2636, 0.7038, 0.3683], ["O", 0.3002, 0.6612, 0.5997], ["O", 0.5538, 0.9202, 0.6582], ["Al", 0.6499, 0.6262, 0.6747], ["Al", 0.4448, 0.5298, 0.8472], ["Al", 0.6569, 0.8262, 0.6234], ["Al", 0.4939, 0.7947, 0.1668], ["O", 0.7083, 0.5213, 0.5942], ["Al", 0.5727, 0.0119, 0.0493], ["O", 0.1583, 0.5473, 0.7245], ["O", 0.8519, 0.5923, 0.4364], ["Sr", 0.4109, 0.8131, 0.5224], ["O", 0.7531, 0.2005, 0.324], ["O", 0.3525, 0.941, 0.8661], ["Sr", 0.162, 0.0329, 0.5388], ["Sr", 0.9986, 0.5406, 0.3036], ["Al", 0.0486, 0.5864, 0.6361], ["O", 0.0208, 0.3124, 0.8111], ["O", 0.0785, 0.8804, 0.3991], ["Al", 0.8001, 0.3321, 0.3518], ["O", 0.9599, 0.1106, 0.9316], ["O", 0.9889, 0.712, 0.6819]]}, "run_times": ["r²SCAN and HSE06 on the channel's crystal in our DFT code (4 atoms): 11 s on 16 vCPUs (Intel Xeon).", "melt and quench of the insulator on the channel with PET-MAD, 10 runs (299 atoms): 1,103 to 1,937 s each on 16 vCPUs (AMD EPYC).", "r²SCAN relaxation of the stack in our DFT code, 10 runs (389 atoms): 391 to 664 s each on 16 vCPUs (AMD EPYC, Intel Xeon).", "melt, quench and vibrations of the glass with PET-MAD, on its energy's gradient, 6 runs (115 atoms): 4,241 to 4,320 s each on 4 vCPUs (AMD EPYC).", "r²SCAN relaxation of the glass in our DFT code, 6 runs (115 atoms): 135 to 462 s each on 16 vCPUs (AMD EPYC, Intel Xeon).", "levels of the glass in our DFT code, once with HSE06 and twice with dielectric-dependent PBE0, 6 runs (115 atoms): 207 to 743 s each on 16 vCPUs (AMD EPYC, Intel Xeon)."]}